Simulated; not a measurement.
{"formula": "Cs2Zn(N3)4", "space_group": "Pca2_1", "property": "surface energy and band edges", "of": {"face": "(0 1 0)", "termination": "2 N, with N at 0.13 Å beneath it as cut"}, "method": {"name": "r²SCAN on a slab", "program": "dft"}, "notes": ["The cut breaks 12.4 Cs–N (3.22 to 3.64 Å) and 2.5 Zn–N (2.00 Å) bonds per nm², for the two new faces together.", "The slab is bare and stoichiometric. A learned potential (PET-OMat) chose its cut and starting positions, from which r²SCAN relaxed it, with its middle held.", "The remaining notes are on the crystal's structure and ground state.", "r²SCAN makes azides too stable beside N₂. So an azide can seem stable though the real one would release energy by giving off N₂.", "The gap in r²SCAN is typically 20 to 30% too narrow, by our tests."], "caution": "Some of these results are doubtful; see the notes after them.", "values": {"surface_energy_J_per_m2": null, "ionisation_energy_eV": null, "electron_affinity_eV": null}, "structure": {"cell": {"a": 21.666, "b": 6.842, "c": 7.443}, "sites": [["Cs", "4a", 0.0154, 0.1769, 0], ["Cs", "4a", 0.1953, 0.181, 0.2552], ["Zn", "4a", 0.1309, 0.571, 0.7665], ["N", "4a", 0.0561, 0.2309, 0.413], ["N", "4a", 0.0572, 0.3384, 0.5331], ["N", "4a", 0.056, 0.4481, 0.6571], ["N", "4a", 0.0945, 0.8062, 0.2008], ["N", "4a", 0.1089, 0.6724, 0.1157], ["N", "4a", 0.1073, 0.8576, 0.7381], ["N", "4a", 0.1239, 0.5321, 0.0308], ["N", "4a", 0.1354, 0.0009, 0.775], ["N", "4a", 0.1599, 0.1468, 0.8109], ["N", "4a", 0.2059, 0.5347, 0.6188], ["N", "4a", 0.2286, 0.6801, 0.5581], ["N", "4a", 0.2482, 0.8165, -0.0028]], "relaxed_in": "r²SCAN", "starting_structure": "a measured one from the Crystallography Open Database", "slab": {"atoms": 180, "thickness_A": 20.5, "surface_cell": {"a": 7.44, "b": 21.67, "gamma": 90.0}}}, "ground_state": {"method": "r²SCAN", "program": "dft", "energy_above_hull_meV_per_atom": 166, "magnetic_order": "none"}, "notes_on_the_results": {"notes": ["More than 3.5 Å below the face, neighbouring atoms move 0.7 Å against each other as the slab relaxes, so it may no longer be a piece of this crystal. So its figures are unreliable, and none is given as a value."], "on_the_method": {"known_error": "None applies, since it gives no value."}}, "run_times": {"this_property": ["The learned potential PET-OMat, first guess at the structure, which DFT may not use (60 atoms): 15 s on 4 vCPUs (AMD EPYC).", "The learned potential PET-OMat, screening and relaxations of candidate slabs, 5 runs: from 8 s (at most 128 atoms) to 24 min (at most 128 atoms, 8 faces) on 16 vCPUs (AMD EPYC), summing to 66 min.", "r²SCAN relaxation in a fixed cell, 9 runs (cell with vacuum): from 52 s (60 atoms, 9 k-points, 7 steps) to 13 min (180 atoms, 3 k-points, 29 steps) on 16 vCPUs (Intel Xeon), summing to 32 min.", "r²SCAN single point, 15 runs: from 16 s (60 atoms, 12 k-points) to 1.9 min (120 atoms, 9 k-points, cell with vacuum) on 16 vCPUs (Intel Xeon), summing to 13 min.", "r²SCAN single point with band energies, 5 runs: from 19 s (60 atoms, 9 k-points, bands at 1 k-point) to 4.6 min (180 atoms, 3 k-points, bands at 10 k-points, cell with vacuum) on 16 vCPUs (Intel Xeon), summing to 17 min.", "HSE06 single point with band energies (60 atoms, 9 k-points, bands at 2 k-points): 2.4 min on 32 vCPUs (Intel Xeon).", "HSE06 single point, 3 runs (cell with vacuum): from 1.7 min (60 atoms, 4 k-points) to 4.0 min (120 atoms, 2 k-points) on 16 vCPUs (Intel Xeon), summing to 7.4 min.", "Together these used 37 vCPU-hours.", "These runs were for 5 cuts of its faces together."]}}